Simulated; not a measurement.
{"formula": "YTi6Ge4", "space_group": "R-3m", "property": "plasma frequency and Fermi velocity", "method": {"name": "r²SCAN", "program": "The DFT code and BoltzTraP2 26.3.1", "known_error": "In our tests on 28 metals, its plasma frequencies missed the measured ones by 13% in the median and were mostly too high, most of all in the magnets Fe and FeSn, at 1.7 and 2.6 times the measured."}, "notes": ["BoltzTraP2 interpolated the bands from 396 irreducible k-points. The sums over the Fermi surface are at 300 K, without spin–orbit coupling. The plasma frequency is Drude's, unscreened. All electrons are taken to have one mean free path λ, which isn't calculated. Correlations that make electrons heavier are left out.", "These are the figures of the magnetic order that is given, and can change much with that order.", "The remaining notes are on the crystal's structure and ground state.", "r²SCAN can give a metal moments that are too large, or that the real one lacks, and can choose the wrong order."], "structure": {"cell": {"a": 5.583, "c": 21.337}, "sites": [["Y", "3a", 0, 0, 0], ["Ti", "18h", 0.1644, 0.8356, 0.4359], ["Ge", "6c", 0, 0, 0.1298], ["Ge", "6c", 0, 0, 0.3328]], "relaxed_in": "r²SCAN", "starting_structure": "a calculated one from the Open Quantum Materials Database"}, "values": {"plasma_frequency_eV": 2.79, "rms_fermi_velocity_1e5_m_per_s": 2.81, "resistivity_times_mean_free_path_1e-16_ohm_m2": 19.1, "lowest_plasma_frequency_eV": 1.88, "highest_plasma_frequency_eV": 3.15, "resistivity_times_mean_free_path_along_best_axis_1e-16_ohm_m2": 15.3, "resistivity_times_mean_free_path_along_worst_axis_1e-16_ohm_m2": 38.5, "spin_polarisation_of_current_percent": -22}, "ground_state": {"method": "r²SCAN", "program": "dft", "energy_above_hull_meV_per_atom": 100, "magnetic_order": "ferromagnetic"}, "notes_on_the_results": {"notes": ["The plasma frequency is 3.15 eV in the ab plane and 1.88 along c, with a root mean square of 2.79.", "The resistivity times λ is 15.3 × 10⁻¹⁶ Ω m² in the ab plane and 38.5 along c, with a harmonic mean of 19.1.", "The mean plasma frequency is 1.74 eV for the majority spin and 2.18 eV for the minority spin, which add in squares. In these sums the two spins have 0.21 and 0.45 states per eV and atom, with root-mean-square velocities of 3.13 and 2.65 × 10⁵ m/s. With one relaxation time, the current's spin polarisation is 22%, in favour of the minority spin."]}, "run_times": {"this_property": ["r²SCAN single point with band energies, 5 runs (11 atoms, 784 k-points, spin-polarised): from 16 s (bands at 58 k-points) to 37 s (bands at 320 k-points) on 16 vCPUs (AMD EPYC), summing to 2.5 min.", "BoltzTraP2, band interpolation and Boltzmann transport, 3 runs (11 atoms, 15 bands): from 4 s (58 irreducible k-points) to 5 s (396 irreducible k-points) on 4 vCPUs (AMD EPYC), summing to 13 s.", "Together these used 41 vCPU-minutes."]}}